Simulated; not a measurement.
{"formula": "SrIn2SnCl6", "space_group": "R3", "property": "orbital make-up of the electronic states", "method": {"name": "r²SCAN+rVV10, with Löwdin's projections of the states", "program": "our DFT code", "known_error": "In our tests on 61 crystals, our DFT code and VASP agreed within 0.05 eV on a centre and 1 point on a share nine times in ten, but another choice of orbitals often changes a share by 10 to 60% of itself, and typically moves a centre by 0.1 eV, or by 0.3 for an early metal's d and 0.7 for a metal's p."}, "notes": ["Our DFT code projects the states on free atoms' orbitals, made orthogonal by Löwdin's method, and our own script averages over energy, so counts and shares are approximate.", "A shell's centre is the mean energy of the middle 80% of its filled states, over all its element's atoms, and its marks are the means around their 10% and 90% points. Its count includes its share of the bonds, so a formally empty shell has one too.", "Energies are from the valence-band top, and states are counted down to −17 eV. A shell may have gaps between its marks, so its centre is a mean and needn't be a level. Weight in a distant band can pull a mark far out, and the centre too.", "The shares of the highest filled and the lowest empty state are means over any states that are degenerate with them. Those within 0.3 eV can differ, since a flatter band nearby can outweigh that state.", "The rest of the states lies in shells that aren't named, such as most elements' outer s, or in no orbital, as between the atoms. Most metals' empty p shells aren't projected on, so their neighbours' counts and shares take in part of that weight.", "The empty d shell of Sr is projected on for the shares, and not for the counts.", "The d shell of Sr is wide enough to take in part of the neighbours' states, so its weight in the filled states can be too high.", "These states are calculated without spin–orbit coupling, which would split In 5p and Sn 5p.", "The remaining notes are on the crystal's structure and ground state.", "The gap of a halide in r²SCAN+rVV10 is typically 25 to 35% too narrow, by our tests."], "caution": "The crystal's structure or ground state is in some doubt; see the notes after the results.", "values": {"filled_shells": {"In 5s": {"electrons_per_atom": 1.9, "centre_eV": -2.09, "lower_mark_eV": -4.7, "upper_mark_eV": -0.2}, "In 5p": {"electrons_per_atom": 0.9, "centre_eV": null, "lower_mark_eV": null, "upper_mark_eV": -0.9}, "Sn 5s": {"electrons_per_atom": 1.9, "centre_eV": -4.84, "lower_mark_eV": -7.4, "upper_mark_eV": -0.6}, "Sn 5p": {"electrons_per_atom": 1.3, "centre_eV": null, "lower_mark_eV": null, "upper_mark_eV": -2.0}, "Cl 3p": {"electrons_per_atom": 5.5, "centre_eV": -2.75, "lower_mark_eV": -4.3, "upper_mark_eV": -1.4}}, "shares_within_0.3_eV_of_the_valence_band_top_percent": {"In 5s": 44, "Cl 3p": 41, "Sn 5s": 8, "In 5p": 5, "Sr 4d": 1, "the rest": 1}, "shares_within_0.3_eV_of_the_conduction_band_bottom_percent": {"Sn 5p": 38, "In 5p": 30, "Cl 3p": 10, "Sr 4d": 5, "In 5s": 4, "Sn 5s": 3, "the rest": 10}, "shares_of_the_highest_filled_state_percent": {"In 5s": 46, "Cl 3p": 43, "In 5p": 6, "Sn 5s": 2, "Sr 4d": 1, "Sn 5p": 1, "the rest": 1}, "shares_of_the_lowest_empty_state_percent": {"Sn 5p": 38, "In 5p": 29, "In 5s": 9, "Cl 3p": 7, "Sn 5s": 4, "Sr 4d": 4, "the rest": 7}}, "structure": {"cell": {"a": 7.995, "c": 15.797}, "sites": [["Sr", "3a", 0, 0, 0], ["In", "3a", 0, 0, 0.2579], ["In", "3a", 0, 0, 0.7559], ["Sn", "3a", 0, 0, 0.5014], ["Cl", "9b", 0.06, 0.4196, 0.7929], ["Cl", "9b", 0.0574, 0.6211, 0.2834]], "relaxed_in": "r²SCAN+rVV10", "starting_structure": "a calculated one from the Alexandria database"}, "ground_state": {"method": "r²SCAN+rVV10", "program": "our DFT code", "energy_above_hull_meV_per_atom": 88, "magnetic_order": "none"}, "notes_on_the_results": {"notes": ["Part of In 5p lies far down, among the s bands, which pull its lower mark down to −15.1 eV, and can pull its centre too, which comes out at −4.97 eV, so neither is given as a value.", "Part of Sn 5p lies far down, among the s bands, which pull its lower mark down to −15.0 eV, and can pull its centre too, which comes out at −5.07 eV, so neither is given as a value.", "The remaining notes are on the crystal's structure and ground state.", "The crystal's relaxation moved far from the starting structure."]}, "run_times": {"this_property": ["Our DFT code, r²SCAN+rVV10 single point with density of states, 2 runs (10 atoms, 4×4×4 k-mesh, 9×9×9 k-mesh for the density of states): 28 to 50 s each on 16 vCPUs (Intel Xeon).", "Of these, the runs added for the analysis of the shells (methods run: r²SCAN+rVV10) used 13 vCPU-minutes.", "Of these, the runs added for the analysis of the band edges (methods run: r²SCAN+rVV10) used 7.5 vCPU-minutes.", "A calculation may also rest on runs that weren't added for it."]}}